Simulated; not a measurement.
{"formula": "MgRh2Zn2", "space_group": "P4/mbm", "property": "plasma frequency and Fermi velocity", "method": {"name": "r²SCAN", "program": "The DFT code and BoltzTraP2 26.3.1", "known_error": "In our tests on 28 metals, its plasma frequencies missed the measured ones by 13% in the median and were mostly too high, most of all in the magnets Fe and FeSn, at 1.7 and 2.6 times the measured."}, "notes": ["BoltzTraP2 interpolated the bands from 150 irreducible k-points. The sums over the Fermi surface are at 300 K, without spin–orbit coupling. The plasma frequency is Drude's, unscreened. All electrons are taken to have one mean free path λ, which isn't calculated. Correlations that make electrons heavier are left out."], "structure": {"cell": {"a": 6.891, "c": 3.06}, "sites": [["Mg", "2a", 0, 0, 0], ["Rh", "4h", 0.1678, 0.6678, 0.5], ["Zn", "4g", 0.3709, 0.8709, 0]], "relaxed_in": "r²SCAN", "starting_structure": "a calculated one from the Alexandria database"}, "values": {"plasma_frequency_eV": 3.04, "rms_fermi_velocity_1e5_m_per_s": 4.18, "resistivity_times_mean_free_path_1e-16_ohm_m2": 24.0, "lowest_plasma_frequency_eV": 2.67, "highest_plasma_frequency_eV": 3.21, "resistivity_times_mean_free_path_along_best_axis_1e-16_ohm_m2": 22.7, "resistivity_times_mean_free_path_along_worst_axis_1e-16_ohm_m2": 26.9}, "ground_state": {"method": "r²SCAN", "program": "dft", "energy_above_hull_meV_per_atom": 46, "magnetic_order": "none"}, "notes_on_the_results": {"notes": ["The plasma frequency is 3.21 eV in the ab plane and 2.67 along c, with a root mean square of 3.04. On their own k-mesh, these sums have 0.29 states per eV and atom at the Fermi level.", "The resistivity times λ is 22.7 × 10⁻¹⁶ Ω m² in the ab plane and 26.9 along c, with a harmonic mean of 24.0."]}, "run_times": {"this_property": ["r²SCAN single point with band energies (10 atoms, 288 k-points, bands at 66 k-points): 18 s on 4 vCPUs (AMD EPYC).", "r²SCAN single point with band energies, 2 runs (10 atoms, 288 k-points): 10 s (bands at 150 k-points) and 12 s (bands at 320 k-points) on 16 vCPUs (AMD EPYC).", "BoltzTraP2, band interpolation and Boltzmann transport, 2 runs (10 atoms, 7 bands): 4 s (66 irreducible k-points) and 4 s (150 irreducible k-points) on 4 vCPUs (Intel Xeon).", "Together these used 7.6 vCPU-minutes."]}}